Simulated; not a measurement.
{"formula": "Hf2Cu", "space_group": "I4/mmm", "property": "relaxed structure and ground state", "method": {"name": "optB86b-vdW", "program": "VASP 6.6.1", "in_general": "The crystal is relaxed with density functional theory in VASP, a plane-wave PAW code, using optB86b-vdW, a nonlocal van der Waals functional, with spin. DFT starts from a learned potential's guess (PET-MAD or PET-OMat) where that lies near the starting structure, and from the starting structure too where the guess goes far. A few collinear magnetic orders are tried wherever a moment survives, and the relaxation keeps the starting symmetry unless such an order lowers it. All this is at 0 K, for perfectly ordered crystals, without zero-point energy, spin–orbit coupling or a Hubbard U. VASP gives the energies, forces and stresses, and our own optimiser moves the atoms and the cell, with the stress corrected for the finite cutoff."}, "structure": {"cell": {"a": 3.154, "c": 11.057}, "sites": [["Hf", "4e", 0, 0, 0.3438], ["Cu", "2a", 0, 0, 0]], "relaxed_in": "optB86b-vdW", "starting_structure": "a measured one from the Crystallography Open Database", "before_relaxation": {"space_group": "I4/mmm", "cell": {"a": 3.17, "c": 11.133}, "sites": [["Hf", "4e", 0, 0, 0.34], ["Cu", "2a", 0, 0, 0]]}}, "values": {"volume_Å3_per_atom": 18.33, "density_g_per_cm3": 12.7, "formation_energy_eV_per_atom": -0.17, "band_gap_eV": 0.0, "magnetic_order": "none"}, "measured": ["Measured at an unlisted temperature: a = 3.170 Å and c = 11.133 Å (Transactions of the Metallurgical Society of AIME 224, 195, 1962; COD 1524980). The relaxed volume is 1.7% smaller. In the measured cell, the relaxed fractional coordinates put every atom within 0.05 Å of its measured place."], "notes_on_the_results": {"notes": ["Relaxed Hf₂Cu: space group I4/mmm, 3 atoms in the primitive cell, 18.33 Å³ per atom, 12.70 g/cm³", "Neighbours: Hf has 4 Cu at 2.82 Å and 9 Hf (4 at 3.05, 4 at 3.15 and 1 at 3.45 Å). Cu has 8 Hf at 2.82 Å and 4 Cu at 3.15 Å [distorted cuboctahedron].", "Formation energy: −0.170 eV per atom, from hcp Hf (space group P6_3/mmc) and fcc Cu (space group Fm-3m).", "Magnetism: no moments. No lower state came from starting with parallel spins.", "Band gap (optB86b-vdW): none, so it is a metal. The density of states at the Fermi level, averaged over about 0.1 eV, is 0.46 per eV per atom."]}, "run_times": {"this_calculation": ["VASP, optB86b-vdW single point, 3 runs (3 atoms, light settings): from 19 s (400 k-points) to 40 s (400 k-points, spin-polarised) on 16 vCPUs (AMD EPYC), summing to 93 s.", "The learned potential PET-OMat, finite-difference Hessian to precondition DFT's relaxation, 2 runs (3 atoms): 15 s each on 4 vCPUs (Intel Xeon).", "VASP, optB86b-vdW relaxation, 2 runs (3 atoms): 80 s (400 k-points, 4 steps) and 2.1 min (1,944 k-points, 3 steps) on 16 vCPUs.", "VASP, optB86b-vdW single point with band energies (3 atoms, 800 k-points, bands at 184 k-points): 38 s on 16 vCPUs (Intel Xeon).", "Together these used 91 vCPU-minutes."]}}